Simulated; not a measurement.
{"formula": "Li4PdPtH4", "space_group": "P4/mmm", "property": "band gap", "method": {"name": "HSE06, without phonons or spin–orbit coupling, but for the values that name the coupling", "program": "dft", "known_error": "In our tests HSE06 closed several narrow gaps, of up to 0.3 eV, and an optical one of 0.75 eV. A zero can also be false where the real crystal has a lower symmetry."}, "structure": {"cell": {"a": 3.106, "c": 10.17}, "sites": [["Li", "2g", 0, 0, 0.3607], ["Li", "2h", 0.5, 0.5, 0.1446], ["Pd", "1a", 0, 0, 0], ["Pt", "1d", 0.5, 0.5, 0.5], ["H", "2g", 0, 0, 0.1643], ["H", "2h", 0.5, 0.5, 0.3378]], "relaxed_in": "r²SCAN", "starting_structure": "a guess, made by putting other elements into another crystal's structure, and relaxing or resizing it with learned potentials"}, "values": {"band_gap_eV": 0.0, "band_gap_with_spin_orbit_eV": 0.0}, "ground_state": {"method": "r²SCAN", "program": "dft", "energy_above_hull_meV_per_atom": 1, "band_gap_eV": 0.0, "band_gap_with_spin_orbit_eV": 0.0, "magnetic_order": "none"}, "notes_on_the_results": {"notes": ["When HSE06 is made self-consistent with spin–orbit coupling, there is still no gap."]}, "run_times": {"this_property": ["HSE06 single point with band energies (10 atoms, 144 k-points, bands at 5 k-points): 16 s on 16 vCPUs (Intel Xeon).", "HSE06 single point (10 atoms, 144 k-points): 10 s on 16 vCPUs (Intel Xeon).", "r²SCAN+SOC single point with band energies (10 atoms, 256 k-points, with a search for the band edges over many further k-points): 10 s on 16 vCPUs (Intel Xeon).", "HSE06+SOC single point with band energies (10 atoms, 144 k-points, bands at 1 k-point): 54 s on 16 vCPUs (Intel Xeon).", "Together these used 24 vCPU-minutes."]}}